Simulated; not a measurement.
{"formula": "C15H22O2", "space_group": "P2_1", "property": "band gap", "method": {"name": "HSE06, without phonons or spin–orbit coupling, but for the values that name the coupling", "program": "dft", "known_error": "In our tests on crystals of molecules or rare-gas atoms, HSE06's gap was 2 to 4.6 eV narrower than our G₀W₀'s and 3.8 narrower than one measured band gap, though 0.3 above one edge of absorption."}, "notes": ["Coordinates of k are in the reciprocal axes of the conventional cell."], "values": {"band_gap_eV": 4.25, "gap_type": "indirect", "valence_top_at": "zone-boundary point k = (0.5, 0.5, −0.5)", "conduction_bottom_at": "Γ", "least_direct_gap_eV": 4.3, "least_direct_gap_at": "Γ", "band_gap_with_spin_orbit_eV": 4.25}, "structure": {"cell": {"a": 8.366, "b": 6.346, "c": 12.389, "beta": 109.18}, "sites": [["C", "2a", 0.0347, 0.0014, 0.4365], ["C", "2a", 0.0445, 0.5701, 0.6868], ["C", "2a", 0.069, 0.1729, 0.1558], ["C", "2a", 0.0798, 0.7978, 0.2083], ["C", "2a", 0.0905, 0.0228, 0.2559], ["C", "2a", 0.1894, 0.7653, 0.1361], ["C", "2a", 0.191, 0.1377, 0.091], ["C", "2a", 0.2188, 0.9503, 0.4575], ["C", "2a", 0.228, 0.5, 0.7493], ["C", "2a", 0.2436, 0.9196, 0.0819], ["C", "2a", 0.2608, 0.0472, 0.3567], ["C", "2a", 0.2697, 0.2788, 0.7174], ["C", "2a", 0.321, 0.2747, 0.3827], ["C", "2a", 0.3541, 0.6557, 0.7291], ["C", "2a", 0.3503, 0.879, 0.0082], ["H", "2a", 0.0507, 0.2632, 0.8454], ["H", "2a", 0.0573, 0.6465, 0.9068], ["H", "2a", 0.046, 0.7429, 0.6781], ["H", "2a", 0.0738, 0.3382, 0.1813], ["H", "2a", 0.1112, 0.6808, 0.2771], ["H", "2a", 0.176, 0.1608, 0.7197], ["H", "2a", 0.2228, 0.6034, 0.1233], ["H", "2a", 0.2267, 0.372, 0.4028], ["H", "2a", 0.2252, 0.7776, 0.4572], ["H", "2a", 0.244, 0.5004, 0.8409], ["H", "2a", 0.2754, 0.2804, 0.6307], ["H", "2a", 0.2992, 0.0019, 0.5418], ["H", "2a", 0.2894, 0.9406, 0.9219], ["H", "2a", 0.3325, 0.8165, 0.7527], ["H", "2a", 0.3436, 0.6553, 0.639], ["H", "2a", 0.3517, 0.3469, 0.3118], ["H", "2a", 0.36, 0.9571, 0.3378], ["H", "2a", 0.3931, 0.2289, 0.7755], ["H", "2a", 0.3733, 0.7108, 0.0033], ["H", "2a", 0.4358, 0.2782, 0.4573], ["H", "2a", 0.4834, 0.6116, 0.7788], ["H", "2a", 0.4725, 0.9587, 0.0409], ["O", "2a", 0.0369, 0.4927, 0.4927], ["O", "2a", 0.2378, 0.2835, 0.0433]], "relaxed_in": "r²SCAN+rVV10", "starting_structure": "a measured one from the Crystallography Open Database"}, "ground_state": {"method": "r²SCAN+rVV10", "program": "dft", "energy_above_hull_meV_per_atom": 118, "band_gap_eV": 3.0, "magnetic_order": "none"}, "notes_on_the_results": {"notes": ["Spin–orbit coupling doesn't change the gap in r²SCAN on this structure, and so is taken not to change HSE06's.", "The remaining notes are on the crystal's structure and ground state.", "Its volume ends 6% smaller than in the measured structure from which it began. The calculation leaves out thermal and zero-point expansion."]}, "run_times": {"this_property": ["HSE06 single point with band energies (78 atoms, 18 k-points, bands at 7 k-points): 54 s on 32 vCPUs (Intel Xeon).", "r²SCAN single point, 2 runs (78 atoms): 12 s (18 k-points) and 20 s (72 k-points) on 16 vCPUs.", "r²SCAN single point with band energies, 2 runs (78 atoms, 18 k-points): 20 s (bands at 54 k-points) and 34 s (bands at 21 k-points) on 16 vCPUs.", "r²SCAN+SOC single point with band energies (78 atoms, 18 k-points, with a search for the band edges over many further k-points): 1.8 min on 16 vCPUs (AMD EPYC).", "Together these used 81 vCPU-minutes.", "Of these, the runs added for a study of the band edges with spin–orbit coupling (methods run: r²SCAN, r²SCAN+SOC) used 52 vCPU-minutes.", "A calculation may also rest on runs that weren't added for it."]}}